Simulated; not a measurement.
{"formula": "NiAlW2O8", "space_group": "P1", "property": "altermagnetism and spin splitting", "method": {"name": "r²SCAN+U (U = 2.4 eV on Ni and 3 eV on W)", "program": "dft", "known_error": "Its classing of a given order agreed with a second analysis for all 137 antiferromagnets in our tests, so it is as sure as the calculated order and structure."}, "notes": ["These values belong to the calculated collinear order, which may well not be the real one, and another order would have others.", "The values leave out spin–orbit coupling.", "The remaining notes are on the crystal's structure and ground state.", "The gap in r²SCAN+U may be too narrow, but a U on Mo or W can also open a gap in a crystal that is really a metal.", "The magnetic orders were compared without spin–orbit coupling, which is strong on W, and can change which is lowest.", "r²SCAN+U can choose the wrong magnetic order, or give one to a crystal that really has none."], "caution": "The crystal's structure or ground state is in some doubt; see the notes after the results.", "structure": {"cell": {"a": 4.973, "b": 5.528, "c": 9.017, "alpha": 90.27, "beta": 90.61, "gamma": 90.8}, "sites": [["Ni", "1a", 0, 0, 0], ["Ni", "1a", 0.4987, 0.2886, 0.5006], ["Al", "1a", 0.001, 0.9857, 0.5008], ["Al", "1a", 0.4979, 0.3006, 0.0016], ["W", "1a", 0.0055, 0.4792, 0.7511], ["W", "1a", 0.5061, 0.8215, 0.7479], ["W", "1a", 0.5122, 0.8234, 0.2457], ["W", "1a", 0.9971, 0.4794, 0.2527], ["O", "1a", 0.14, 0.2571, 0.3775], ["O", "1a", 0.1542, 0.7675, 0.3598], ["O", "1a", 0.1593, 0.7628, 0.8564], ["O", "1a", 0.1753, 0.2831, 0.8839], ["O", "1a", 0.3181, 0.0172, 0.6082], ["O", "1a", 0.319, 0.5319, 0.6371], ["O", "1a", 0.3287, 0.5303, 0.1355], ["O", "1a", 0.3502, 0.0456, 0.1134], ["O", "1a", 0.6383, 0.0402, 0.881], ["O", "1a", 0.6739, 0.5231, 0.8617], ["O", "1a", 0.6765, 0.0114, 0.3879], ["O", "1a", 0.6838, 0.5276, 0.3601], ["O", "1a", 0.824, 0.2871, 0.1126], ["O", "1a", 0.8262, 0.7621, 0.1309], ["O", "1a", 0.8306, 0.7609, 0.6277], ["O", "1a", 0.8577, 0.258, 0.6189]], "relaxed_in": "r²SCAN+U (U = 2.4 eV on Ni and 3 eV on W)", "starting_structure": "a calculated one from the Materials Project"}, "values": {"is_altermagnet": false, "largest_spin_moment_within_a_sphere_μB": 1.66}, "ground_state": {"method": "r²SCAN+U", "program": "dft", "energy_above_hull_meV_per_atom": 48, "magnetic_order": "antiferromagnetic"}, "notes_on_the_results": {"notes": ["In the calculated order, spins are opposed in all of the Ni2–W2 pairs at 3.42 Å and in all of the Ni1–W3 pairs at 3.44 Å. An element's sites are numbered as they come in the structure. The real crystal's pattern can be another.", "It isn't an altermagnet, since a translation takes one spin's atoms to the other's, which makes the two spins' bands the same at every k-point. None of the orders that were searched is one.", "The remaining notes are on the crystal's structure and ground state.", "The ground state's band edges weren't searched for again with spin–orbit coupling, so its gap with that may be too wide."]}}